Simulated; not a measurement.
{"formula": "TiP2", "space_group": "Pnma", "property": "electron–phonon coupling and superconductivity", "method": {"name": "Harmonic phonons and their coupling to the electrons by linear response in r²SCAN, without spin–orbit coupling, and then the isotropic Eliashberg equations, with an assumed μ* of 0.13, the conventional value (arXiv:cond-mat/9604124), which we take at the phonons' root mean square energy", "program": "dft", "known_error": "In our tests on 39 superconductors it gave 0.3 to 5.5 times the measured transition temperature, and typically 1.3 times, on 20 its λ was typically 1.5 times the value inferred from experiment, and a few metals that hardly superconduct, or don't, got transitions of up to 12 K."}, "notes": ["The mesh of phonons stands for a supercell 12 Å wide. The electrons' smearing of 0.4 eV, with which the phonons were calculated, can hide a weak charge-density wave. For the sums over the Fermi surface, the phonons and their coupling were interpolated onto a much denser mesh.", "A transition temperature of zero means that none was found down to 0.1 K."], "caution": "Some of these results are doubtful; see the notes after them.", "values": {"electron_phonon_coupling_lambda": 0.23, "lambda_by_the_element_that_moves": {"Ti": 0.08, "P": 0.15}, "three_lowest_branches_share_of_lambda_percent": 15, "most_strongly_coupled_share_of_the_zone_that_gives_half_of_lambda_percent": 24, "superconducting_temperature_K": 0.0, "superconducting_temperature_at_other_mu_star_K": {"0.10": 0, "0.16": 0}, "superconducting_temperature_anisotropic_K": 0.0, "sommerfeld_coefficient_with_phonon_enhancement_mJ_per_K2_per_mol_of_formula_units": 1.7, "states_of_both_spins_at_fermi_level_per_eV_per_atom": 0.19, "plasma_energy_eV": 2.2, "root_mean_square_fermi_speed_1e6_m_per_s": 0.37, "coupling_weighted_logarithmic_mean_phonon_energy_meV": 29, "coupling_weighted_root_mean_square_phonon_energy_meV": 33, "lambda_times_mean_square_phonon_energy_meV2": 260, "phonon_energy_below_which_half_of_lambda_lies_meV": 32, "highest_phonon_energy_meV": 53}, "structure": {"cell": {"a": 6.158, "b": 3.351, "c": 8.268}, "sites": [["Ti", "4c", 0.2329, 0.25, 0.166], ["P", "4c", 0.0884, 0.25, 0.8624], ["P", "4c", 0.1208, 0.25, 0.46]], "relaxed_in": "r²SCAN", "starting_structure": "a calculated one from the Materials Project"}, "ground_state": {"method": "r²SCAN", "program": "dft", "energy_above_hull_meV_per_atom": 0, "magnetic_order": "none"}, "notes_on_the_results": {"notes": ["With an eighth of the points on the mesh for the Fermi surface, λ comes out within 1%. The full mesh's density of states is within 3% of the converged one. The phonons' own mesh wasn't refined. At q = (0, 0, 0.5), q = (0, 0.5, 0.5), q = (0.5, 0, 0) and q = (0.5, 0.5, 0) in the reciprocal axes of the cell that is given, where a distortion would double the primitive cell, the phonons are merely interpolated, so an instability there could be missed."]}, "run_times": {"this_property": ["r²SCAN single point, 2 runs (12 atoms): 11 s (60 k-points) and 28 s (528 k-points) on 4 vCPUs.", "r²SCAN relaxation (12 atoms, 240 k-points, 3 steps): 12 s on 4 vCPUs (Intel Xeon 6975P-C).", "r²SCAN DFPT electron–phonon coupling with its ground state, Boltzmann resistivity and Eliashberg equations (12 atoms, 216 k-points, 8-point q-mesh, 4,096-point fine k- and q-mesh): 59 min on 60 vCPUs (Intel Xeon).", "Together these used 59 vCPU-hours."]}}